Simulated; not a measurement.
{"formula": "Li3VO4", "space_group": "Pmn2_1", "property": "lattice thermal conductivity", "of": {"temperature_K": 300}, "method": {"name": "the phonons' Boltzmann equation with three-phonon, four-phonon and isotope scattering, and wave-like tunnelling between branches, on forces from r²SCAN", "program": "The DFT code, phono3py 4.13 and FourPhonon 1.3, with our own scripts for the force constants", "known_error": "In our test of r²SCAN near 300 K on 44 crystals that are bonded in three dimensions, it lay typically 13% above single crystals' measured values and 50% above polycrystals', and one in ten was off by a factor of 2."}, "notes": ["The conductivity is a mean over directions, for the perfect lattice as it is at 0 K, whether or not that survives to this temperature.", "The force constants were fitted to the forces in 86 randomly displaced supercells, with Born charges found by perturbation theory with r²SCAN.", "The strongest bonds set the cubic forces' share, which says little of a loosely held atom.", "The carriers' medians are weighted by the heat that each mode carries, and that of the free path needn't be the product of the other two. These medians follow whichever modes still carry the heat, so more scattering can raise them.", "Branches are counted from the lowest at each wavevector.", "The phonons' mesh has 441 wavevectors, and a listed mode's share of the heat is that of all its equivalent wavevectors together. The modes nearest Γ also stand for the longer waves that the mesh misses, so their shares, and those of the lowest frequencies, depend on the mesh.", "Tunnelling between branches is in the conductivity, and is left out of the shares of the heat and of the medians.", "The crystal is taken as perfectly ordered, and any mixing of its elements on one kind of site, as in a solid solution, would usually lower the conductivity, and greatly if their masses differ widely.", "An element's sites are numbered in the order in which the structure lists them.", "Wavevectors q are in the reciprocal axes of the conventional cell.", "The remaining notes are on the crystal's structure and ground state.", "In a chromate or an alkali metal's vanadate, the gap in r²SCAN can be too wide, as four were by 15 to 23% in our tests."], "structure": {"cell": {"a": 6.286, "b": 5.413, "c": 4.923}, "sites": [["Li", "2a", 0, 0.1675, 0], ["Li", "4b", 0.2475, 0.3322, 0.4996], ["V", "2a", 0, 0.8303, 0.4907], ["O", "2a", 0, 0.1313, 0.5988], ["O", "2a", 0, 0.8274, 0.1436], ["O", "4b", 0.2247, 0.6802, 0.6005]], "relaxed_in": "r²SCAN", "starting_structure": "a measured one from the Crystallography Open Database"}, "values": {"conductivity_W_per_m_K": 16, "conductivity_by_axis_W_per_m_K": {"a": 17, "b": 13, "c": 19}, "isotopically_pure_conductivity_W_per_m_K": 16, "conductivity_in_100_nm_grains_W_per_m_K": 11, "conductivity_by_axis_within_one_100_nm_grain_W_per_m_K": {"a": 11, "b": 7.7, "c": 13}, "frequency_below_which_heat_is_carried_in_100_nm_grains_cm-1": {"50%": 114, "90%": 260}, "percent_of_heat_by_the_lowest_three_branches_in_100_nm_grains": 64, "lattice_thermal_diffusivity_mm2_per_s": 5.8, "isochoric_heat_capacity_MJ_per_m3_K": 2.79, "heat_carriers": {"median_free_path_nm": 45, "median_speed_km_per_s": 3.5, "median_lifetime_ps": 12, "percent_of_heat_capacity_that_carries_half_the_heat": 2.1}, "frequency_below_which_heat_is_carried_cm-1": {"50%": 92, "90%": 216}, "percent_of_heat_by_frequency_cm-1": {"0 to 50": 18, "50 to 100": 36, "100 to 150": 27, "150 to 200": 7, "200 to 250": 5, "250 to 300": 2, "300 to 350": 3, "over 350": 3}, "percent_of_heat_by_branch": {"1": 28, "2": 28, "3": 19, "4": 5, "5": 4, "6": 1, "7 to 48": 15}, "modes_that_carry_the_most_heat": [{"branch": 3, "at": "q = (1/7, 1/7, 1/9)", "equivalent_wavevectors": 8, "frequency_cm-1": 90, "speed_km_per_s": 6.1, "lifetime_ps": 12, "percent_of_heat": 1.8}, {"branch": 3, "at": "q = (1/7, 0, 1/9)", "equivalent_wavevectors": 4, "frequency_cm-1": 69, "speed_km_per_s": 6.4, "lifetime_ps": 19, "percent_of_heat": 1.7}, {"branch": 2, "at": "q = (1/7, 1/7, 1/9)", "equivalent_wavevectors": 8, "frequency_cm-1": 51, "speed_km_per_s": 3.6, "lifetime_ps": 30, "percent_of_heat": 1.6}, {"branch": 2, "at": "q = (0, 0, 1/9)", "equivalent_wavevectors": 2, "frequency_cm-1": 29, "speed_km_per_s": 3.8, "lifetime_ps": 91, "percent_of_heat": 1.6}, {"branch": 2, "at": "q = (0, 1/7, 1/9)", "equivalent_wavevectors": 4, "frequency_cm-1": 42, "speed_km_per_s": 3.6, "lifetime_ps": 51, "percent_of_heat": 1.6}, {"branch": 1, "at": "q = (0, 1/7, 0)", "equivalent_wavevectors": 2, "frequency_cm-1": 31, "speed_km_per_s": 3.5, "lifetime_ps": 86, "percent_of_heat": 1.6}, {"branch": 1, "at": "q = (0, 0, 1/9)", "equivalent_wavevectors": 2, "frequency_cm-1": 26, "speed_km_per_s": 3.5, "lifetime_ps": 110, "percent_of_heat": 1.6}, {"branch": 3, "at": "q = (0, 1/7, 1/9)", "equivalent_wavevectors": 4, "frequency_cm-1": 74, "speed_km_per_s": 6.2, "lifetime_ps": 16, "percent_of_heat": 1.5}], "heat_capacity_weighted_anharmonic_linewidth_percent_of_frequency": 1.2, "cubic_forces_at_classical_thermal_displacements_percent_of_harmonic": 18, "four_phonon_percent_of_heat_carrying_phonons_scattering": 7, "tunnelling_percent_of_conductivity": 3}, "ground_state": {"method": "r²SCAN", "program": "dft", "energy_above_hull_meV_per_atom": 0, "magnetic_order": "none"}, "notes_on_the_results": {"notes": ["The conductivity would be 8% higher without four-phonon scattering, and 1% lower in the relaxation-time approximation.", "Our own correction for the longest sound waves, which phono3py's mesh samples poorly, gives 11% of the conductivity.", "The grains' walls are taken to scatter every phonon. The conductivity in grains includes 0.42 W/(m K) of tunnelling, which was calculated again with the walls' scattering added to the modes' widths. The values by axis within one grain include tunnelling.", "By the fitted force constants, the lowest optical mode at Γ is 144 cm⁻¹, moving the atoms mostly along a, with 49% of its kinetic energy on O (47% on O3) and 43% on V; and the lowest mode of the waves that double the cell, at q = (0, 1/2, 0), is 84 cm⁻¹, moving the atoms mostly along a, with 48% of its kinetic energy on O (26% on O3 and 11% on O1), 40% on V and 12% on Li. A mode can be low because its atoms are heavy, so these shares needn't show which atom is held most loosely.", "A separate calculation of its harmonic spectrum, by frozen waves, found no imaginary mode at its own wavevectors."]}, "run_times": {"this_property": ["Drawing of randomly displaced supercells: 2 s on 4 vCPUs (AMD EPYC).", "r²SCAN single point, 34 runs: from 8 s (48 atoms, 2×2×2 k-mesh) to 17 s (64 atoms, 6 k-points) on 4 vCPUs (AMD EPYC), summing to 6.9 min.", "r²SCAN single point, 56 runs: from 4 s (80 atoms, 4 k-points) to 14 s (80 atoms, 2×2×2 k-mesh) on 16 vCPUs, summing to 7.6 min.", "r²SCAN DFPT permittivity and Born charges with their ground state (16 atoms, 72 k-points, further k-points of its own for the field's response): 24 s on 4 vCPUs (Intel Xeon Platinum 8488C).", "phono3py and FourPhonon, phonon Boltzmann transport with three-phonon scattering and randomly sampled four-phonon processes, after a fit of force constants to given forces (16 atoms, 441 three-phonon q-points): 3.3 min on 16 vCPUs (AMD EPYC).", "Together these used 3.4 vCPU-hours."]}}